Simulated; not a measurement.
{"formula": "Sr3Mn2VO9", "space_group": "P2/c", "property": "band gap", "method": {"name": "HSE06, without phonons or spin–orbit coupling", "program": "dft", "known_error": "In our tests on 44 magnetic insulators of 3d metals, HSE06 missed the measured gap, mostly an edge of absorption, by 0.7 eV on average, and was usually too wide."}, "notes": ["Whether the gap is direct is judged in the zone of the magnetic cell, which is twice as large as the crystal's primitive cell and folds its bands.", "HSE06 can hold up moments and open a false gap in a compound that is really a metal, as many with one d electron or a mixed valence are.", "The remaining notes are on the crystal's structure and ground state.", "r²SCAN+U can choose the wrong magnetic order, or give one to a crystal that really has none."], "values": {"band_gap_eV": 1.27, "gap_type": "indirect, but nearly direct", "least_direct_gap_eV": 1.3, "sizes_of_the_largest_moments_within_atomic_spheres_μB": {"Mn": 3.0}}, "structure": {"cell": {"a": 6.665, "b": 5.476, "c": 9.388, "beta": 90.66}, "sites": [["Sr", "2e", 0, 0.2453, 0.25], ["Sr", "4g", 0.3286, 0.2424, 0.5837], ["Mn", "4g", 0.1628, 0.2493, 0.9175], ["V", "2f", 0.5, 0.2589, 0.25], ["O", "2a", 0, 0, 0], ["O", "2c", 0, 0.5, 0], ["O", "2e", 0, 0.7367, 0.25], ["O", "4g", 0.3348, 0.0161, 0.8321], ["O", "4g", 0.3363, 0.2444, 0.087], ["O", "4g", 0.3413, 0.4741, 0.3326]], "relaxed_in": "r²SCAN+U (U = 1.7 eV on Mn and 1 eV on V)", "starting_structure": "a calculated one from the Alexandria database"}, "ground_state": {"method": "r²SCAN+U", "program": "dft", "energy_above_hull_meV_per_atom": 48, "band_gap_eV": 0.52, "magnetic_order": "antiferromagnetic"}, "notes_on_the_results": {"notes": ["The remaining notes are on the crystal's structure and ground state.", "The crystal's relaxation began in space group P-3m1 with 15 atoms in the primitive cell, and didn't keep that symmetry.", "Against the structure on which the magnetic orders were first compared, the lowest one's relaxation shifts atoms by up to 0.12 Å."]}, "run_times": {"this_property": ["HSE06 single point with band energies (60 atoms, 12 k-points, bands at 7 k-points, spin-polarised): 2.2 min on 32 vCPUs (AMD EPYC)."]}}